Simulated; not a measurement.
{"formula": "Bi3B5O12", "space_group": "Pnma", "property": "band gap under pressure", "method": {"name": "r²SCAN+rVV10, from cells of slightly less and more volume with the shape and atoms relaxed, at 0 K", "program": "dft", "known_error": "In our tests of r²SCAN on nine mostly stiff crystals without moments, the gap's dE/d ln V was on average 1.0 eV from the measured one and its dE/dP 7 meV per GPa, though a soft crystal's error per GPa can be many times that."}, "notes": ["Its molecules, chains or layers are only weakly bound to one another, so the modulus, and any slope per GPa, is rough.", "The slopes leave out spin–orbit coupling, which can change them.", "The remaining notes are on the crystal's structure and ground state.", "Without spin–orbit coupling, a wide gap in r²SCAN+rVV10 of an oxide of Bi is typically within about 10% of the measured edge of absorption.", "With spin–orbit coupling a gap in r²SCAN+rVV10 is usually too narrow, so it needn't be nearer the real one than the gap without."], "caution": "The crystal's structure or ground state is in some doubt; see the notes after the results.", "structure": {"cell": {"a": 6.524, "b": 7.714, "c": 18.446}, "sites": [["Bi", "4c", 0.0374, 0.25, 0.1857], ["Bi", "8d", 0.0136, 0.5149, 0.5968], ["B", "4c", 0.2043, 0.25, 0.9888], ["B", "4c", 0.3315, 0.25, 0.4812], ["B", "4c", 0.4352, 0.25, 0.6109], ["B", "8d", 0.1285, 0.5954, 0.2313], ["O", "4c", 0.0291, 0.25, 0.0405], ["O", "4c", 0.1378, 0.25, 0.9141], ["O", "4c", 0.1849, 0.25, 0.4265], ["O", "4c", 0.276, 0.25, 0.5532], ["O", "4c", 0.3399, 0.25, 0.1476], ["O", "4c", 0.3789, 0.25, 0.7692], ["O", "8d", 0.1126, 0.5932, 0.1569], ["O", "8d", 0.1488, 0.057, 0.2666], ["O", "8d", 0.1739, 0.5914, 0.5011]], "relaxed_in": "r²SCAN+rVV10", "starting_structure": "a calculated one from the Materials Project"}, "values": {"gap_slope_with_pressure_meV_per_GPa": -30.7, "gap_slope_with_log_volume_eV": 2.33, "least_direct_gap_slope_with_log_volume_eV": 2.17, "hydrostatic_bulk_modulus_GPa": 75.8}, "ground_state": {"method": "r²SCAN+rVV10", "program": "dft", "energy_above_hull_meV_per_atom": 16, "band_gap_eV": 3.86, "band_gap_with_spin_orbit_eV": 3.44, "magnetic_order": "none"}, "notes_on_the_results": {"notes": ["With 2% less and more volume (steps of 0.02 in ln V), and the shape and atoms relaxed, the pressure changes by +1.62 and −1.41 GPa, which is a bulk modulus of 75.8 GPa. Each 1% of volume changes a by 0.25%, b by 0.35% and c by 0.40%.", "The r²SCAN+rVV10 gap changes by −44 meV when squeezed and by +49 meV when stretched, so dE/d ln V is 2.33 eV and dE/dP is −30.7 meV per GPa.", "The least direct gap changes by −40 meV when squeezed and by +46 meV when stretched, so its dE/d ln V is 2.17 eV and its dE/dP is −28.6 meV per GPa.", "The remaining notes are on the crystal's structure and ground state.", "The ground state's band edges weren't searched for again with spin–orbit coupling, so its gap with that may be too wide."]}, "run_times": {"this_property": ["r²SCAN+rVV10 relaxation in a fixed cell, 6 runs (80 atoms, 48 k-points): from 53 s (2 steps) to 2.5 min (8 steps) on 16 vCPUs (AMD EPYC), summing to 10 min.", "r²SCAN+rVV10 single point with band energies, 3 runs (80 atoms, 12 k-points, bands at 33 k-points): 29 to 37 s each on 16 vCPUs (AMD EPYC), summing to 98 s.", "Together these used 3.1 vCPU-hours."]}}